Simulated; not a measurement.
{"formula": "RbPuTeBr2", "space_group": "Cmcm", "property": "effective masses", "method": {"name": "r²SCAN+rVV10 without spin–orbit coupling or phonons, as the bare bands' conductivity masses, averaged over each edge's carriers at 300 K", "program": "The DFT code and BoltzTraP2 26.3.1", "known_error": "We have no test on magnets or on f bands, whose masses depend strongly on the functional."}, "notes": ["A carrier's mass is the harmonic mean over directions.", "The distance to the next band is the least at one k-point, among the states within 0.1 eV of the edge.", "A density-of-states mass is that of one band with both spins which would hold as many carriers.", "The moments are held in their order, which a real crystal may have lost at 300 K. Another order, even of nearly the same energy, can halve or double a heavy mass.", "Values are capped at 50 mₑ. A heavier mass is only rough, and the interpolation's noise can make it far too light.", "In reality an actinide's 5f bands are much changed by spin–orbit coupling and by correlation, which are left out, so the figures for any edge that is made of them are only a rough guide.", "Coordinates of k are in the reciprocal axes of the conventional cell.", "The remaining notes are on the crystal's structure and ground state.", "A partly filled 5f shell has several states in r²SCAN, and a calculation can end in one that is up to 0.1 eV per atom above the lowest, with another gap and another ranking of the magnetic orders.", "r²SCAN puts the filled 5f levels of plutonium too high and the empty ones too low, so the real gap may be much wider than r²SCAN's, as it was by 1.5 to 2 eV in our tests of three dioxides.", "With spin–orbit coupling a gap in r²SCAN+rVV10 is usually too narrow, so it needn't be nearer the real one than the gap without.", "r²SCAN+rVV10 can choose the wrong magnetic order, or give one to a crystal that really has none."], "caution": "Some of these results are doubtful; see the notes after them.", "structure": {"cell": {"a": 4.483, "b": 18.71, "c": 8.882}, "sites": [["Rb", "4c", 0, 0.2918, 0.25], ["Pu", "4a", 0, 0, 0], ["Te", "4c", 0, 0.4962, 0.25], ["Br", "8f", 0, 0.1518, 0.0088]], "relaxed_in": "r²SCAN+rVV10", "starting_structure": "a calculated one from the Alexandria database"}, "values": {"electron_mass_mₑ": 1.4, "electron_masses_by_direction_mₑ": {"along a": 0.83, "along c": 0.98, "along b": "over 50"}, "electron_density_of_states_mass_mₑ": 1.3, "effective_density_of_conduction_states_at_300_K_per_cm3": 3.7e+19, "conduction_bottom_at": "zone-boundary point k = (0, 1, 0)", "distance_to_the_next_conduction_band_of_its_spin_eV": 0.13, "distance_to_the_conduction_bottom_of_the_other_spin_eV": 0.87, "hole_mass_mₑ": 0.89, "hole_masses_by_direction_mₑ": {"along a": 0.42, "along c": 0.99, "along b": "over 50"}, "hole_density_of_states_mass_mₑ": 1.3, "effective_density_of_valence_states_at_300_K_per_cm3": 3.9e+19, "valence_top_at": "Γ", "distance_to_the_next_valence_band_of_its_spin_eV": 0.0, "distance_to_the_valence_top_of_the_other_spin_eV": 1.07}, "ground_state": {"method": "r²SCAN+rVV10", "program": "dft", "energy_above_hull_meV_per_atom": 67, "magnetic_order": "ferromagnetic", "kind_of_order_is_decided_in_this_method": false}, "notes_on_the_results": {"notes": ["Spin–orbit coupling, which is left out, takes much of r²SCAN+rVV10's gap, so the real masses may be far from these, and even several times lighter.", "The conduction band comes within 0.02 eV of its bottom at Γ too.", "Electrons, whose edge lies at the zone-boundary point k = (0, 1, 0): 0.83 mₑ along a, 0.98 along c and over 1400 along b, with a harmonic mean of 1.35. Their band comes within 0.02 eV of that edge at Γ, where the gap counts as direct. Their density-of-states mass, that of one band with both spins which would hold as many carriers as all their valleys do, is 1.31 mₑ. At the edge's own wavevector, the next band of its spin lies 0.23 eV higher. Among the states within 0.1 eV of the edge, that vertical distance falls to about 0.13 eV. The other spin's edge lies about 0.87 eV higher.", "Holes, whose edge lies at Γ: 0.42 mₑ along a, 0.99 along c and over 480 along b, with a harmonic mean of 0.89. Their density-of-states mass, that of one band with both spins which would hold as many carriers as all their valleys do, is 1.34 mₑ. At the edge's own wavevector, the next band of its spin lies 0.04 eV lower. Among the states within 0.1 eV of the edge, that vertical distance falls to zero. The other spin's edge lies about 1.07 eV lower.", "The gap of these bands, 0.30 eV, is well under HSE06's, 1.19, so their edges may be other states than the real ones, or have other shapes.", "The remaining notes are on the crystal's structure and ground state.", "The ground state's moments on plutonium are the spins alone, without the orbital moments that spin–orbit coupling brings. The real moments on plutonium, and their order, may be quite different, or they may vanish.", "The magnetic order is undecided, since an order that lay near or below parallel spins in rougher runs has no final run on this structure.", "The gap depends on the magnetic order: on the k-points of the final runs in r²SCAN+rVV10, an order with opposed spins at +3.9 meV per Pu has a gap about 0.4 eV wider than the given order's.", "A distortion to a lower symmetry strains the crystal by up to 0.4% and shifts atoms by up to 0.01 Å, which is averaged out in the structure that is given."]}, "run_times": {"this_property": ["r²SCAN+rVV10 single point with band energies, 7 runs (10 atoms, 120 k-points, spin-polarised): from 1.9 min (bands at 1 k-point) to 4.8 min (bands at 320 k-points) on 16 vCPUs (Intel Xeon), summing to 21 min.", "BoltzTraP2, band interpolation and Boltzmann transport (10 atoms, 8 bands, 727 irreducible k-points): 31 s on 4 vCPUs (AMD EPYC).", "Together these used 5.7 vCPU-hours."]}}